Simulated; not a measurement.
{"formula": "Ba2Cu2NiF12", "space_group": "P-1", "property": "band gap", "method": {"name": "HSE06, without phonons or spin–orbit coupling", "program": "dft", "known_error": "In our tests on 44 magnetic insulators of 3d metals, HSE06 missed the measured gap, mostly an edge of absorption, by 0.7 eV on average, and was usually too wide."}, "notes": ["The least direct gap is taken within one spin.", "HSE06 can hold up moments and open a false gap in a compound that is really a metal, as many with one d electron or a mixed valence are.", "Coordinates of k are in the reciprocal axes of the conventional cell.", "The remaining notes are on the crystal's structure and ground state.", "r²SCAN+U can choose the wrong magnetic order, or give one to a crystal that really has none."], "caution": "The crystal's structure or ground state is in some doubt; see the notes after the results.", "structure": {"cell": {"a": 5.253, "b": 6.838, "c": 7.458, "alpha": 63.53, "beta": 70.82, "gamma": 73.84}, "sites": [["Ba", "2i", 0.2061, 0.2951, 0.251], ["Cu", "2i", 0.4381, 0.7214, 0.3414], ["Ni", "1a", 0, 0, 0], ["F", "2i", 0.0543, 0.7105, -0.0007], ["F", "2i", 0.1106, 0.8832, 0.2656], ["F", "2i", 0.2537, 0.4665, 0.5414], ["F", "2i", 0.3267, 0.84, 0.5426], ["F", "2i", 0.3798, 0.0358, 0.8364], ["F", "2i", 0.4737, 0.4043, 0.851]], "relaxed_in": "r²SCAN+U (U = 2.4 eV on Ni)", "starting_structure": "a guess, made by putting other elements into another crystal's structure, and relaxing or resizing it with learned potentials"}, "values": {"band_gap_eV": 1.44, "gap_type": "indirect", "valence_top_at": "zone-boundary point k = (0, 0.5, 0)", "conduction_bottom_at": "zone-boundary point k = (0.5, 0, 0.5)", "least_direct_gap_eV": 1.54, "least_direct_gap_at": "zone-boundary point k = (0.5, 0.5, 0)", "sizes_of_the_largest_moments_within_atomic_spheres_μB": {"Ni": 1.66, "Cu": 1.25, "F": 0.17}}, "ground_state": {"method": "r²SCAN+U", "program": "dft", "energy_above_hull_meV_per_atom": 0, "band_gap_eV": 0.4, "magnetic_order": "ferrimagnetic", "kind_of_order_is_decided_in_this_method": false}, "notes_on_the_results": {"notes": ["Both edges belong to the minority spin.", "The remaining notes are on the crystal's structure and ground state.", "The magnetic order is undecided, since the lowest states are too close to rank with confidence.", "The gap depends on the order: in r²SCAN+U and on the same k-points, another state, with opposed spins and no net moment, has a gap that is 0.08 eV wider."]}, "run_times": {"this_property": ["HSE06 single point with band energies (17 atoms, 36 k-points, bands at 8 k-points, spin-polarised): 76 s on 16 vCPUs (AMD EPYC)."]}}